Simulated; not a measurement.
{"formula": "Sb2Se3", "space_group": "Pnma", "property": "a dopant's or impurity's charge states, levels and formation energy", "of": {"defect": "B on Se's site", "site": ["Se", "4c", 0.0531, 0.25, 0.6286]}, "series": ["Guests on Se's site in Sb2Se3 (Pnma)", "B on Se's site in different crystals"], "results": {"r²SCAN+rVV10": {"method": {"name": "r²SCAN+rVV10 supercell at one k-point, searched from several starting structures in PBEsol, corrected for its size, and set against HSE06's band edges, with the energies of the states that are stable or nearly so from a larger supercell of 120 atoms at four k-points", "program": "VASP 6.6.1 for the supercells and the alignment of the band edges, and our DFT code for the host's permittivities, gap in HSE06 and competing phases, with our own scripts for the search, the relaxations and the size correction", "known_error": "As it's run here, against 16 measured levels of s and p elements on a site (12 in Si or Ge), this method was 0.09 eV off on average, or 7% of the gap (34% at worst), where guessing mid-gap is 31% off. That passed our mark. It gave no value for 2 more. The tests of the method as it's run here weren't blind: the calculation, and our rules for which values count, were refined after results on those cases had been seen, though nothing was fitted to them. Formation energies were checked only for 8 interstitial 3d metals in Si, and were 0.43 eV (16%) from measured ones on average, and mostly too low.", "formation_energies": "They are VASP's, all lowered by 0.03 eV, which is our DFT code's difference from it on single points at a charge of +3, each with its own elements. That is because VASP's PAW files here are lighter."}, "values": {"host_band_gap_in_HSE06_eV": 1.41, "stable_charges": [5, 3, 1, -1, -3], "transition_levels": [{"charges": "+5/+3", "above_valence_band_eV": 0.32, "below_conduction_band_eV": 1.09}, {"charges": "+3/+1", "above_valence_band_eV": 0.94, "below_conduction_band_eV": 0.47}, {"charges": "+1/-1", "above_valence_band_eV": 1.0, "below_conduction_band_eV": 0.41}, {"charges": "-1/-3", "above_valence_band_eV": 1.04, "below_conduction_band_eV": 0.38}], "formation_energy_with_fermi_level_at_valence_band_top_eV": {"+5": -1.07, "+4": -0.5, "+3": -0.43, "+1": 1.44, "0": 2.72, "-1": 3.44, "-2": 4.76, "-3": 5.51}, "formation_energy_with_fermi_level_in_mid_gap_eV": 1.68, "growth_for_these_energies": {"favours_the_defect": "most", "chemical_potentials_from_elements_at_0_K_eV": {"B": -0.14, "Se": -0.48}, "in_equilibrium_with": ["elemental Sb", "solid B₆Se (structure from our own calculations)"]}, "capture_of_a_carrier": {"check_of_the_relaxation_energy": {"method": "r²SCAN+rVV10 in VASP, on its own structures, corrected for each cell's size", "in_the_first_supercell_at_one_k_point_eV": 0.36, "in_120_atoms_with_four_k_points_eV": 0.33}, "charge_before": -1, "captures": "hole", "zero_phonon_line_eV": 0.72, "relaxation_energy_eV": 0.36, "mean_phonon_energy_meV": 13, "huang_rhys_factor": 26.7, "classical_barrier_to_nonradiative_capture_eV": 0.09, "emission_peak_if_radiative_eV": 0.36, "emission_width_at_300_K_eV": 0.32}}, "bader_charges": {"method": "Bader's partition of r²SCAN+rVV10's density in our DFT code, on VASP's structures and spins, in units of e. They are usually much smaller than formal charges.", "by_the_cell's_charge": {"+5": {"guest": 1.0, "atom_that_it_replaces": -0.7, "nearest_neighbours": [{"element": "Se", "count": 3, "mean_charge": -0.65, "in_the_perfect_crystal": -0.65}]}, "+3": {"guest": 0.52, "atom_that_it_replaces": -0.7, "nearest_neighbours": [{"element": "Sb", "count": 1, "mean_charge": 0.8, "in_the_perfect_crystal": 1.01}, {"element": "Se", "count": 3, "mean_charge": -0.64, "in_the_perfect_crystal": -0.68}]}, "+1": {"guest": 0.16, "atom_that_it_replaces": -0.7, "nearest_neighbours": [{"element": "Sb", "count": 2, "mean_charge": 0.71, "in_the_perfect_crystal": 1.01}, {"element": "Se", "count": 2, "in_the_perfect_crystal": -0.66}]}, "−1": {"guest": 0.24, "atom_that_it_replaces": -0.7, "nearest_neighbours": [{"element": "Sb", "count": 2, "mean_charge": 0.45, "in_the_perfect_crystal": 1.01}, {"element": "Se", "count": 2, "mean_charge": -0.65, "in_the_perfect_crystal": -0.66}]}, "−3": {"guest": -0.73, "atom_that_it_replaces": -0.7, "nearest_neighbours": [{"element": "Sb", "count": 4, "mean_charge": 0.77, "in_the_perfect_crystal": 1.01}]}}}, "second_code": {"method": "Our DFT code repeated the stable states in r²SCAN+rVV10 as single points on VASP's structures and spins, with its own PAW files and its own energies of the elements. It then searched each for a lower electronic state, with the spin free and the atoms held. The structures, the band edges, any change in a larger supercell and any hydrogen-like estimate are taken from the first calculation, so those aren't checked.", "levels_above_valence_band": {"(+5/+3)": {"VASP_eV": 0.32, "dft_eV": 0.32, "difference_as_percent_of_the_gap": -0.4}, "(+3/+1)": {"VASP_eV": 0.94, "dft_eV": 0.94, "difference_as_percent_of_the_gap": 0.2}, "(+1/−1)": {"VASP_eV": 1.0, "dft_eV": 1.01, "difference_as_percent_of_the_gap": 1.2}, "(−1/−3)": {"VASP_eV": 1.04, "dft_eV": 1.03, "difference_as_percent_of_the_gap": -0.7}}, "formation_energy_from_the_elements_in_mid_gap": {"VASP_eV": 2.05, "dft_eV": 2.02, "difference_as_percent": -1.5}, "search_by_charge": {"+5": "It found no state more than 0.05 eV lower.", "+3": "It found no state more than 0.05 eV lower.", "+1": "It found no state more than 0.05 eV lower.", "−1": "It found no state more than 0.05 eV lower.", "−3": "It found no state more than 0.05 eV lower."}}}, "HSE06": {"method": {"name": "HSE06 supercell at one k-point, with the atoms relaxed from where r²SCAN+rVV10 left them after a search in PBEsol, and corrected for its size, with r²SCAN+rVV10's changes of energy in a larger supercell of 120 atoms at four k-points", "program": "Our DFT code, after the semilocal runs in VASP 6.6.1, with our own scripts for the search, the relaxations and the size correction", "known_error": "As it's run here, against 18 measured levels of s and p elements on a site (13 in Si or Ge), this method was 0.08 eV off on average, or 9% of the gap (36% at worst), and mostly too high, where guessing mid-gap is 32% off. That passed our mark. The tests of the method as it's run here weren't blind: the calculation, and our rules for which values count, were refined after results on those cases had been seen, though nothing was fitted to them."}, "values": {"host_band_gap_eV": 1.44, "stable_charges": [5, 3, 1, -3], "further_charges_may_be_stable": true, "transition_levels": [{"charges": "+5/+3", "above_valence_band_eV": 0.37, "below_conduction_band_eV": 1.07}, {"charges": "+3/+1", "above_valence_band_eV": 0.98, "below_conduction_band_eV": 0.46}, {"charges": "+1/-3", "above_valence_band_eV": 1.08, "below_conduction_band_eV": 0.37}]}}, "DD-RSH-CAM": {"method": {"name": "DD-RSH-CAM supercell at one k-point, with the atoms relaxed from where r²SCAN+rVV10 left them after a search in PBEsol, and corrected for its size, with r²SCAN+rVV10's changes of energy in a larger supercell of 120 atoms at four k-points", "program": "Our DFT code, after the semilocal runs in VASP 6.6.1, with our own scripts for the search, the relaxations and the size correction", "known_error": "As it's run here, against 16 measured levels of s and p elements on a site (13 in Si or Ge), this method was 0.10 eV off on average, or 10% of the gap (42% at worst), and mostly too high, where guessing mid-gap is 31% off. That passed our mark. It gave no value for 2 more. The tests of the method as it's run here weren't blind: the calculation, and our rules for which values count, were refined after results on those cases had been seen, though nothing was fitted to them."}, "values": {"host_band_gap_eV": 1.37, "stable_charges": [5, 3, 1, -1, -3], "transition_levels": [{"charges": "+5/+3", "above_valence_band_eV": 0.33, "below_conduction_band_eV": 1.05}, {"charges": "+3/+1", "above_valence_band_eV": 0.98, "below_conduction_band_eV": 0.4}, {"charges": "+1/-1", "above_valence_band_eV": 1.03, "below_conduction_band_eV": 0.34}, {"charges": "-1/-3", "above_valence_band_eV": 1.04, "below_conduction_band_eV": 0.33}]}}}, "formation_energy_from_the_elements_in_mid_gap": {"about": "The guest comes from its element at 0 K, and any atom that it replaces returns to its own, so no compound limits their chemical potentials. The Fermi level is in the middle of HSE06's gap, and each method has its own lowest charge there. The elements have r²SCAN's structures and magnetic orders in each method, but for weak moments and moves worth under 0.05 eV, and any change that r²SCAN found in a larger supercell is added in each. Unless it's noted otherwise, the r²SCAN and rev-vdW-DF2 values are VASP's, shifted by our DFT code's difference from it on single points in r²SCAN. The HSE06 value comes from the same code and supercells as its levels, with no dispersion forces. The rev-vdW-DF2 value comes from single points in VASP on r²SCAN's structures and spins, at each charge within 0.5 eV of the lowest in r²SCAN. HSE06's and rev-vdW-DF2's formation energies haven't been checked against measurements.", "r²SCAN+rVV10": {"program": "VASP, shifted towards our DFT code", "charge": 3, "energy_eV": 2.02}, "HSE06": {"program": "our DFT code", "charge": 3, "energy_eV": 1.74, "by_charge_with_fermi_level_at_valence_band_top_eV": {"+5": -1.16, "+3": -0.42, "+1": 1.54, "−3": 5.84}}, "rev-vdW-DF2": {"program": "VASP, shifted towards our DFT code", "charge": 3, "energy_eV": 1.92}, "agreement": {"on_the_sign": "they agree", "spread_eV": 0.28, "spread_as_percent_of_the_mean_size": 15}}, "explaining_quantities": {"about": "These are for the first supercell, and the charges that came out stable, except those whose energy is only an estimate. Each functional relaxes from the last one's structure, and stops once it's predicted to gain under 8 meV more (16 in r²SCAN, after its first step), so distances may be a few hundredths of an Å off its own minimum, or still the last one's. One k-point can split bonds that should be equal, by as much as 6% for a soft centre in a narrow gap, and so a splitting of that size doesn't show a real distortion. A guest's move off its site may be false too. Orbitals are Kohn–Sham ones at the supercell's one k-point, which misses the band edges, and count from that functional's own valence-band top with no correction for the cell's charge, so they aren't transition levels. The nearest atoms needn't all be bonded.", "host_band_edges_on_r²SCAN+rVV10's_structure_with_the_mean_potentials_aligned": {"r²SCAN+rVV10": {"valence_band_top_eV": 0.0, "conduction_band_bottom_eV": 1.09}, "HSE06": {"valence_band_top_eV": -0.2, "conduction_band_bottom_eV": 1.21}}, "host_static_permittivity_in_r²SCAN_principal_values": [12.8, 101.4, 108.6], "r²SCAN+rVV10": {"moments_and_shares": "within VASP's atomic spheres", "nearest_atoms_of_the_replaced_atom_Å": {"Sb": [2.6, 2.98, 2.99, 3.2, 3.25]}, "by_charge": {"+5": {"nearest_atoms_Å": {"Se": [1.91, 1.93, 2.0], "Sb": [3.24, 3.27]}, "guest_off_its_site_Å": 3.23, "largest_move_of_a_host_atom_Å": 0.98, "the_cell's_moment_μB": 0, "highest_filled_orbital": {"eV": -0.1, "percent_on_the_guest": 0}, "lowest_empty_orbital": {"eV": 1.01, "percent_on_the_guest": 0}}, "+3": {"nearest_atoms_Å": {"Se": [2.05, 2.08, 2.1], "Sb": [2.3, 3.45]}, "guest_off_its_site_Å": 2.53, "largest_move_of_a_host_atom_Å": 3.67, "the_cell's_moment_μB": 0, "highest_filled_orbital": {"eV": -0.02, "percent_on_the_guest": 3}, "lowest_empty_orbital": {"eV": 1.11, "percent_on_the_guest": 1}}, "+1": {"nearest_atoms_Å": {"Se": [2.03, 2.05], "Sb": [2.28, 2.33, 3.28]}, "guest_off_its_site_Å": 2.91, "largest_move_of_a_host_atom_Å": 1.33, "the_cell's_moment_μB": 0, "highest_filled_orbital": {"eV": -0.05, "percent_on_the_guest": 2}, "lowest_empty_orbital": {"eV": 1.27, "percent_on_the_guest": 1}}, "-1": {"nearest_atoms_Å": {"Se": [2.03, 2.06, 3.4], "Sb": [2.33, 2.35]}, "guest_off_its_site_Å": 2.75, "largest_move_of_a_host_atom_Å": 2.28, "the_cell's_moment_μB": 0, "highest_filled_orbital": {"eV": 0.26, "percent_on_the_guest": 1}, "lowest_empty_orbital": {"eV": 1.29, "percent_on_the_guest": 1}}, "-3": {"nearest_atoms_Å": {"Sb": [2.27, 2.36, 2.36, 2.37, 3.46]}, "guest_off_its_site_Å": 0.47, "the_cell's_moment_μB": 0, "highest_filled_orbital": {"eV": 0.27, "percent_on_the_guest": 12}, "lowest_empty_orbital": {"eV": 1.34, "percent_on_the_guest": 0}}}}, "HSE06": {"moments_and_shares": "Hirshfeld's and Voronoi's, in our DFT code", "nearest_atoms_of_the_replaced_atom_Å": {"Sb": [2.58, 2.96, 2.98, 3.21]}, "by_charge": {"+5": {"nearest_atoms_Å": {"Se": [1.9, 1.92, 1.98], "Sb": [3.2]}, "guest_off_its_site_Å": 3.18, "largest_move_of_a_host_atom_Å": 1.01, "the_cell's_moment_μB": 0, "highest_filled_orbital": {"eV": -0.09, "percent_on_the_guest": 0}, "lowest_empty_orbital": {"eV": 1.45, "percent_on_the_guest": 3}}, "+3": {"nearest_atoms_Å": {"Se": [2.03, 2.08, 2.08], "Sb": [2.29]}, "guest_off_its_site_Å": 2.52, "largest_move_of_a_host_atom_Å": 3.63, "the_cell's_moment_μB": 0, "highest_filled_orbital": {"eV": 0.01, "percent_on_the_guest": 4}, "lowest_empty_orbital": {"eV": 1.51, "percent_on_the_guest": 1}}, "+1": {"nearest_atoms_Å": {"Se": [2.02, 2.05], "Sb": [2.27, 2.32]}, "guest_off_its_site_Å": 2.94, "largest_move_of_a_host_atom_Å": 1.37, "the_cell's_moment_μB": 0, "highest_filled_orbital": {"eV": -0.04, "percent_on_the_guest": 2}, "lowest_empty_orbital": {"eV": 1.71, "percent_on_the_guest": 1}}, "-3": {"nearest_atoms_Å": {"Sb": [2.26, 2.33, 2.34, 2.36]}, "guest_off_its_site_Å": 0.45, "largest_move_of_a_host_atom_Å": 0.87, "the_cell's_moment_μB": 0, "highest_filled_orbital": {"eV": 0.28, "percent_on_the_guest": 15}, "lowest_empty_orbital": {"eV": 1.74, "percent_on_the_guest": 0}}}}, "DD-RSH-CAM": {"moments_and_shares": "Hirshfeld's and Voronoi's, in our DFT code", "nearest_atoms_of_the_replaced_atom_Å": {"Sb": [2.58, 2.96, 2.98, 3.2]}, "by_charge": {"+5": {"nearest_atoms_Å": {"Se": [1.91, 1.93, 1.99], "Sb": [3.23]}, "guest_off_its_site_Å": 3.2, "largest_move_of_a_host_atom_Å": 0.98, "the_cell's_moment_μB": 0, "highest_filled_orbital": {"eV": -0.1, "percent_on_the_guest": 0}, "lowest_empty_orbital": {"eV": 1.36, "percent_on_the_guest": 2}}, "+3": {"nearest_atoms_Å": {"Se": [2.03, 2.08, 2.08], "Sb": [2.3]}, "guest_off_its_site_Å": 2.52, "largest_move_of_a_host_atom_Å": 3.63, "the_cell's_moment_μB": 0, "highest_filled_orbital": {"eV": 0.0, "percent_on_the_guest": 4}, "lowest_empty_orbital": {"eV": 1.44, "percent_on_the_guest": 1}}, "+1": {"nearest_atoms_Å": {"Se": [2.02, 2.05], "Sb": [2.28, 2.34]}, "guest_off_its_site_Å": 2.94, "largest_move_of_a_host_atom_Å": 1.35, "the_cell's_moment_μB": 0, "highest_filled_orbital": {"eV": -0.05, "percent_on_the_guest": 2}, "lowest_empty_orbital": {"eV": 1.62, "percent_on_the_guest": 1}}, "-1": {"nearest_atoms_Å": {"Se": [2.03, 2.06], "Sb": [2.33, 2.35]}, "guest_off_its_site_Å": 2.75, "largest_move_of_a_host_atom_Å": 2.27, "the_cell's_moment_μB": 0, "highest_filled_orbital": {"eV": 0.3, "percent_on_the_guest": 2}, "lowest_empty_orbital": {"eV": 1.63, "percent_on_the_guest": 1}}, "-3": {"nearest_atoms_Å": {"Sb": [2.26, 2.34, 2.35, 2.37]}, "guest_off_its_site_Å": 0.45, "largest_move_of_a_host_atom_Å": 0.86, "the_cell's_moment_μB": 0, "highest_filled_orbital": {"eV": 0.28, "percent_on_the_guest": 16}, "lowest_empty_orbital": {"eV": 1.67, "percent_on_the_guest": 1}}}}}, "structure": {"host": {"relaxed_in": "r²SCAN+rVV10", "relaxed_by": "our DFT code", "cell": {"a": 12.011, "b": 3.989, "c": 11.609}, "sites": [["Sb", "4c", 0.0304, 0.25, 0.171], ["Sb", "4c", 0.3552, 0.25, 0.9615], ["Se", "4c", 0.0531, 0.25, 0.6286], ["Se", "4c", 0.2104, 0.25, 0.3061], ["Se", "4c", 0.3721, 0.25, 0.5542]], "starting_structure": "a measured one from the Crystallography Open Database"}, "defect_in_r²SCAN+rVV10": {"supercell_vectors_Å": [[0.0, 0.0, -11.609], [0.0, -11.966, 0.0], [-12.011, 0.0, 0.0]], "the_16_nearest_atoms_from_the_guest_by_charge_Å": {"+5": [["Se", 0.08, -1.67, -0.94], ["Se", -0.56, 1.6, -0.93], ["Se", 0.62, 0.0, 1.9], ["Sb", 2.2, -2.17, 0.98], ["Sb", 2.31, 2.02, 1.12], ["Sb", -0.37, 0.1, -3.26], ["Se", -3.27, -0.05, 1.21], ["Sb", -2.16, 1.95, 3.13], ["Sb", -2.12, -2.07, 3.14], ["Se", 0.7, 3.9, 1.98], ["Se", 0.68, -4.04, 1.96], ["Se", -2.39, -1.94, -3.62], ["Sb", 0.47, 3.97, -2.67], ["Sb", -4.29, 1.87, -1.14], ["Se", -2.46, 1.88, -3.72], ["Sb", -4.25, -2.09, -1.18]], "+3": [["Se", -1.39, -0.01, -1.51], ["Se", -0.26, 1.68, 1.19], ["Se", -0.28, -1.69, 1.21], ["Sb", 2.13, -0.04, -0.87], ["Sb", -2.65, 2.2, 0.13], ["Sb", -2.66, -2.2, 0.14], ["Se", 1.74, 2.13, -2.41], ["Se", 1.7, -2.18, -2.41], ["Sb", 0.93, 3.94, -0.4], ["Sb", 0.91, -4.01, -0.39], ["Se", 3.64, 2.01, 0.76], ["Sb", -0.6, 2.01, -3.69], ["Sb", -0.63, -2.03, -3.69], ["Se", 3.66, -2.07, 0.72], ["Sb", -0.76, 0.03, 4.3], ["Se", 2.64, 0.0, 3.66]], "+1": [["Se", -0.58, -1.14, 1.57], ["Se", -1.53, 0.79, -1.12], ["Sb", 1.5, 1.63, 0.58], ["Sb", 0.06, -0.98, -2.12], ["Sb", 0.8, -3.13, 0.59], ["Se", -0.54, 3.01, 1.67], ["Se", -1.35, -3.03, -1.29], ["Se", 2.44, 0.81, 2.94], ["Se", 1.66, 2.76, -2.23], ["Sb", -3.29, 0.76, 2.68], ["Sb", -0.79, 3.03, -3.07], ["Se", 4.47, 0.69, -0.07], ["Se", -4.4, -1.25, 0.74], ["Sb", 1.16, -1.19, 4.35], ["Se", 2.46, -3.24, 2.88], ["Sb", 0.79, 4.93, 0.52]], "-1": [["Se", -1.68, 0.87, -0.74], ["Se", -0.56, -1.19, 1.59], ["Sb", 1.44, 1.64, 0.8], ["Sb", 1.03, -1.31, -1.65], ["Se", -1.13, -2.88, -1.42], ["Sb", 0.77, -3.26, 0.63], ["Se", -0.6, 2.95, 1.95], ["Se", 1.51, 2.74, -1.97], ["Sb", -1.02, 2.76, -2.49], ["Se", 2.38, 0.69, 3.15], ["Se", 4.38, 0.67, 0.12], ["Sb", -3.38, 0.76, 2.81], ["Sb", 2.43, 0.62, -3.85], ["Se", -4.48, -1.26, 0.92], ["Sb", 1.14, -1.31, 4.51], ["Sb", 0.71, 4.95, 0.96]], "-3": [["Sb", -2.08, 0.17, -0.89], ["Sb", -0.33, -1.3, 1.94], ["Sb", 1.2, 1.78, -0.98], ["Sb", 1.17, -1.61, -1.3], ["Sb", -0.68, 2.2, 2.58], ["Se", -0.87, 2.14, -2.59], ["Se", -2.76, -1.87, 1.02], ["Se", -0.96, -1.93, -2.79], ["Se", -2.83, 2.14, 0.97], ["Se", 2.16, 0.16, -3.26], ["Se", 0.31, -3.9, 0.29], ["Se", 0.29, 4.16, 0.33], ["Se", -1.76, 0.18, 3.83], ["Se", 4.19, 0.12, -0.62], ["Se", 3.19, -1.83, 2.31], ["Sb", -2.05, -3.86, -0.75]]}}}, "notes": {"on all the methods": ["Charges from +5 to −3 were calculated, in a supercell of 60 atoms whose images lie 11.6 Å apart. There, at one mean-value k-point, away from Γ, VASP relaxed 307 defect structures with PBEsol, and then, with r²SCAN+rVV10, the best at each charge that the defect held. A relaxation stops, often at its first step in the second functional, once it is predicted to gain under 4 meV more in the first or 8 meV in the second (16 after its first step), and that gain is counted. One that runs out of steps may have up to 50 meV left. The size correction (after Kumagai and Oba) uses a static permittivity of 13 to 109 by axis. Of the structures in PBEsol, 96 began from random distortions on the reported site, at charges of +5, +4, +3, +1, 0, −1, −2 and −3, and twelve of these came to no usable end. Where PBEsol left other forms near the best there, the lowest few were relaxed in r²SCAN+rVV10 too. Last, eleven in PBEsol began from the best structure of a nearby charge, which led to a lower state at a charge of 0, −1 and −2. That stage, with its finds carried to nearby charges, lowered the first supercell's own state by 0.12 eV at 0, 0.10 eV at −1 and 0.31 eV at −2. Since the first supercell's size can decide between close structures, seven more of them, at charges of +5, +4, −1 and −3, were relaxed in r²SCAN+rVV10 in a larger one too. So were four that came of relaxing a winner's structure at a nearby charge in the first supercell, at charges of +5, +4 and +3. For the charge +5 such a structure lies 0.21 eV (15% of HSE06's gap) below the earlier choice there, and 0.72 eV above it in the first supercell. It takes that one's place in both cells. For the charge +4 such a structure lies 0.32 eV (22% of HSE06's gap) below the earlier choice there, and about level with it in the first supercell. It takes that one's place in both cells. For the charge +3 such a structure lies 0.64 eV (45% of HSE06's gap) below the earlier choice there, and 0.32 eV below it in the first supercell. It began from a structure that had won at +4, and takes the earlier one's place in both cells. A structure that was replaced didn't go on to the hybrids, in which it could be the lower. Each of three sites of Se had its own search through the charges. The numbers here are for the site Se1, on which the defect costs least in r²SCAN+rVV10, to within 0.05 eV, at a charge of +1.", "The levels on the other sites are only for information, and are from r²SCAN+rVV10's energies in the first supercell, counted from HSE06's valence-band top. On Se3 it costs 0.06 eV more in mid-gap, and has (+5/+1) unsettled at 0.86 eV; (+1/−3) at 0.90 eV. On Se2 it costs 0.15 eV less in mid-gap, and has (+5/−1) at 0.87 eV; (−1/−5) at 0.92 eV. So a lower state on another site may have been missed.", "Only the nearest neighbours are listed, so longer bonds may be left out.", "An element's sites are numbered in the order in which the structure lists them.", "Every value leaves out spin–orbit coupling, which in r²SCAN+rVV10 narrows the host's gap by 0.09 eV (8%).", "The host was relaxed with its symmetry kept. On a coarser k-mesh that both codes took, VASP's gap with the supercell's PAW files differs from our DFT code's in HSE06 by −0.030 eV (−2.1%), and in DD-RSH-CAM by −0.054 eV (−4.0%). The conduction-band bottom is set by our DFT code's gap, so depths below it from VASP's cells would change by as much against VASP's own.", "DD-RSH-CAM's share of exact exchange comes from the electronic permittivity in r²SCAN, and wasn't made self-consistent. Fitted to the screening in the random-phase approximation on r²SCAN's bands, its inverse range is 1.19 Å⁻¹.", "The search can still miss a lower structure. In 91 settled defects of a random sample, twelve further random starting structures at each charge that they held lowered the least energy at some Fermi level by over 0.1 eV in 11, in r²SCAN's first supercell. The median of those falls was 0.4 eV (17% of the gap), and the largest 1.9 eV. Counting unstable charges too, 27 of 424 states fell by over 0.1 eV. This record's values include no such further random structures.", "At a charge of 0, −1 and −2, the search's last stage replaced its earlier state, for a gain of under 0.5 eV. That earlier state could still be the lower in a larger supercell or a hybrid.", "To scale any error here, 0.1 eV is 7.1% of this crystal's gap in HSE06. The tests and other runs of ours that the methods' notes cite mostly used earlier builds of the programs."], "on r²SCAN+rVV10": ["Aligned by the mean electrostatic potential, HSE06's valence-band top lies 0.21 eV below r²SCAN+rVV10's, and its conduction-band bottom 0.12 eV above r²SCAN+rVV10's, whose gap is 1.09 eV with the supercell's settings. Unless it is said below, a deep level stays put while those edges move, so its depth changes by that edge's shift.", "With r²SCAN+rVV10, VASP also relaxed the states that are stable or nearly so in a larger supercell, of 120 atoms whose images lie 16.7 Å apart, and corrected them likewise. That changed their energies by −0.01 eV at +5, +0.20 eV at +4, −0.03 eV at +3, +0.06 eV at +2, +0.07 eV at +1, +0.11 eV at 0, +0.11 eV at −1, +0.23 eV at −2 and +0.06 eV at −3. In that cell they and the perfect crystal were last relaxed with four k-points in place of one, which by itself changed their energies by up to 0.02 eV, except that a state with a trapped or a widely spread carrier kept one, and takes that change from a state without it. The results include those changes, while the structures and the relaxation that follows a capture are the first cell's. Any other charge takes the change of the nearest one that was repeated, or of that one's earlier structure where the larger cell chose another. Counting from the valence-band top, and with the structures that the larger cell chose, the first cell alone gave (+5/+3) at 0.33 eV; (+3/+1) at 0.89 eV; (+1/−1) at 0.97 eV; (−1/−3) at 1.07 eV.", "The level (+5/+3) takes more than one electron at once (negative U), and there the charge +4 lies 0.26 eV higher. The level (+3/+1) takes more than one electron at once (negative U), and there the charge +2 lies 0.46 eV higher by a hydrogen-like estimate. The level (+1/−1) takes more than one electron at once (negative U), and there the charge 0 lies 0.28 eV higher. The level (−1/−3) takes more than one electron at once (negative U), and there the charge −2 lies 0.28 eV higher.", "At a charge of −3, it has 4 Sb at 2.27 to 2.37 Å, where Se had 3 Sb at 2.60 to 2.99 Å, and lies 0.5 Å off the site, and 2 Sb atoms have moved 0.8 to 0.9 Å towards the defect's site. At a charge of −1, it has 2 Se at 2.03 to 2.06 Å and 2 Sb at 2.34 Å, where Se had 3 Sb at 2.60 to 2.99 Å (of which 2 Sb are now 4.59 to 5.74 Å away), and lies 2.7 Å off the site, and one Sb atom has moved 2.3 Å towards the defect's site. At a charge of +1, it has 2 Se at 2.04 Å and 2 Sb at 2.28 to 2.33 Å, where Se had 3 Sb at 2.60 to 2.99 Å (of which 2 Sb are now 5.14 to 6.00 Å away), and lies 2.9 Å off the site, and 2 Sb atoms have moved 1.2 to 1.3 Å off their sites. At a charge of +3, it has 3 Se at 2.05 to 2.10 Å and 1 Sb at 2.30 Å, where Se had 3 Sb at 2.60 to 2.99 Å (of which 2 Sb are now 3.45 to 4.13 Å away), and lies 2.5 Å off the site, and one Se atom has moved 3.7 Å towards the defect's site. At a charge of +5, it has 3 Se at 1.91 to 2.00 Å, where Se had 3 Sb at 2.60 to 2.99 Å (of which 3 Sb are now 3.28 to 5.76 Å away), and lies 3.2 Å off the site, and one Sb atom has moved 1.0 Å away from the defect's site.", "At a charge of −1 the defect can capture a hole from the valence-band top, which frees 0.72 eV. The atoms then move, by 6.9 amu^½ Å in mass-weighted distance, and give 0.36 eV to phonons, so the emission peaks at 0.36 eV. Of that relaxation, 0.09 eV is the correction for the cell's size, mostly for the ions' polarisation beyond it. The motion and its forces are only those within the cell. By the forces that set off that motion, the phonons' mean energy is 13 meV, and so the Huang–Rhys factor is 27. That makes the band 0.16 eV wide at half its height in the cold, and 0.32 eV at 300 K. The two states' parabolas cross 0.09 eV up, which is the classical barrier to capture without light. Any error in HSE06's gap passes into these energies. This capture is at the level (0/−1), 0.72 eV above the valence-band top and 0.69 eV below the conduction-band bottom. That isn't among the levels above, since the state at a charge of 0 misses being stable by 0.28 eV where it comes nearest. In that state, with one unpaired electron and 65% of the atoms' spin on one Sb and one Se, it has 2 Se at 2.05 Å and 2 Sb at 2.31 Å, where Se had 3 Sb at 2.60 to 2.99 Å (of which 2 Sb are now 4.92 to 5.76 Å away), and lies 2.8 Å off the site, and one Sb atom has moved 1.9 Å towards the defect's site. Stiff modes rule the phonons' mean energy, so the Huang–Rhys factor is a lower bound. In our tests of an earlier version of this method in GaN, emission peaks were 0.15 to 0.9 eV too low, or 4 to 26% of its gap.", "At a charge of +5 the correction for the cell's size is −0.3 eV. It takes the charge as a point, and hasn't been tested here at so high a charge, so what rests on that state is less sure than usual.", "With the Fermi level less than 0.21 eV above the valence-band top its energy is below zero, so it would form until it had pushed the Fermi level back.", "The chemical potentials rest on energies at 0 K in r²SCAN+rVV10, by our DFT code, of the elements, the host and any competing phases, each relaxed within its symmetry and searched for lower magnetic states in small cells. Those phases were picked from lists of known and predicted crystals by earlier calculations and learned potentials' estimates, so one may have been missed. Unmeasured cells that seem to be only the host with a little of the guest weren't counted.", "The potentials depend on a compound of which our lists have no measured structure. If it isn't really so stable, the defect would usually cost less.", "At a charge of −1, +1, +3 and +5 it has moved so far that it is really an interstitial beside a vacancy."], "on HSE06": ["Our DFT code then relaxed the perfect cell and nine of the defect's structures in HSE06, on the same lattice but without dispersion forces. The perfect cell's atoms moved by up to 0.04 Å, which gained 0.14 eV, and the defect's structures were given the same moves beforehand. The valence-band top and the gap of 1.44 eV are HSE06's by our DFT code for the crystal's own cell, whose atoms were relaxed likewise, but on a k-mesh and with its symmetry kept. That widened the gap by 0.03 eV.", "At each structure's end our DFT code searched for a lower electronic state, with the net spin free. The atoms were held in that search, so it can miss a state that is lower only once they have moved. For the states that count it found none more than 0.03 eV lower.", "With r²SCAN+rVV10, VASP also relaxed the states that are stable or nearly so in a larger supercell, of 120 atoms whose images lie 16.7 Å apart, and corrected them likewise. That changed their energies by −0.01 eV at +5, +0.20 eV at +4, −0.03 eV at +3, +0.06 eV at +2, +0.07 eV at +1, +0.11 eV at 0, +0.11 eV at −1, +0.23 eV at −2 and +0.06 eV at −3. In that cell they and the perfect crystal were last relaxed with four k-points in place of one, which by itself changed their energies by up to 0.02 eV, except that a state with a trapped or a widely spread carrier kept one, and takes that change from a state without it. HSE06 wasn't run in that cell, and its energies at those charges are given the same changes. Any other charge takes the change of the nearest one that was repeated, or of that one's earlier structure where the larger cell chose another.", "As the Fermi level rises through the gap, the defect's charge goes from +5 to +3, then +1, then −3. (+5/+3) lies 0.37 eV above the valence-band top and 1.07 eV below the conduction-band bottom. It takes more than one electron at once (negative U), and there the charge +4 lies 0.17 eV higher. (+3/+1) lies 0.98 eV above the valence-band top and 0.46 eV below the conduction-band bottom. It takes more than one electron at once (negative U), and there the charge +2 lies 0.45 eV higher by a hydrogen-like estimate. (+1/−3) lies 1.08 eV above the valence-band top and 0.37 eV below the conduction-band bottom. It takes more than one electron at once (negative U), and there the charge 0 lies 0.31 eV higher, −1 lies 0.04 eV higher and −2 lies 0.36 eV higher.", "Counting from the valence-band top, the study from r²SCAN+rVV10's energies, in HSE06's gap of 1.41 eV on r²SCAN's structure, has (+5/+3) at 0.32 eV; (+3/+1) at 0.94 eV; (+1/−1) at 1.00 eV; (−1/−3) at 1.04 eV.", "At a charge of −3, it has 4 Sb at 2.26 to 2.36 Å, where Se had 3 Sb at 2.57 to 2.98 Å, and lies 0.4 Å off the site, and 2 Sb atoms have moved 0.9 Å towards the defect's site. At a charge of +1, it has 2 Se at 2.02 to 2.05 Å and 2 Sb at 2.27 to 2.32 Å, where Se had 3 Sb at 2.57 to 2.98 Å (of which 2 Sb are now 5.18 to 6.01 Å away), and lies 2.9 Å off the site, and 2 Sb atoms have moved 1.2 to 1.4 Å off their sites. At a charge of +3, it has 3 Se at 2.03 to 2.08 Å and 1 Sb at 2.29 Å, where Se had 3 Sb at 2.57 to 2.98 Å (of which 2 Sb are now 3.41 to 4.12 Å away), and lies 2.5 Å off the site, and one Se atom has moved 3.6 Å towards the defect's site. At a charge of +5, it has 3 Se at 1.90 to 1.98 Å, where Se had 3 Sb at 2.57 to 2.98 Å (of which 3 Sb are now 3.25 to 5.77 Å away), and lies 3.2 Å off the site, and one Sb atom has moved 1.0 Å away from the defect's site.", "At a charge of −1 it can rearrange, but the best such structure that was found misses being stable by 0.04 eV where it comes nearest: it has 2 Se at 2.02 to 2.06 Å and 2 Sb at 2.33 Å, where Se had 3 Sb at 2.57 to 2.98 Å (of which 2 Sb are now 4.58 to 5.76 Å away), and lies 2.7 Å off the site, and one Sb atom has moved 2.3 Å towards the defect's site.", "The defect's own relaxation in HSE06 gained 0.09 eV at +5, 0.05 eV at +4, 0.04 eV at +3, 0.06 eV at +2, 0.05 eV at +1, 0.08 eV at 0, 0.04 eV at −1, 0.09 eV at −2 and 0.04 eV at −3.", "The following capture's numbers are only for information, and aren't settled, since one of its two states isn't counted as stable. At a charge of −2 the defect can capture an electron from the conduction-band bottom, which frees 0.72 eV. The atoms then rearrange, by 36.1 amu^½ Å in mass-weighted distance, and give 0.70 eV to phonons, so the emission peaks at 0.02 eV. Of that relaxation, 0.20 eV is the correction for the cell's size, mostly for the ions' polarisation beyond it. The motion and its forces are only those within the cell. An atom moves by 1.5 Å or more, even to the nearest copy of the final structure. Any error in HSE06's gap passes into these energies. So this capture's relaxation may include a step from one well to another, which one pair of parabolas doesn't describe, and no phonon energy, Huang–Rhys factor, barrier or width is given. This capture is at the level (−2/−3), 0.72 eV above the valence-band top and 0.72 eV below the conduction-band bottom. That isn't among the levels above, since the state at a charge of −2 misses being stable by 0.36 eV where it comes nearest. In that state, with one unpaired electron and 63% of the atoms' spin on one Sb, it has 2 Se at 2.04 Å and 2 Sb at 2.32 Å, where Se had 3 Sb at 2.57 to 2.98 Å (of which 2 Sb are now 4.30 to 5.52 Å away), and lies 2.7 Å off the site, and one Sb atom has moved 2.3 Å towards the defect's site.", "At a charge of +5 the correction for the cell's size is 0.2 eV. It takes the charge as a point, and hasn't been tested here at so high a charge, so what rests on that state is less sure than usual.", "At a charge of +1, +3 and +5 it has moved so far that it is really an interstitial beside a vacancy."], "on DD-RSH-CAM": ["Our DFT code then relaxed the perfect cell and nine of the defect's structures in DD-RSH-CAM, on the same lattice but without dispersion forces. The perfect cell's atoms moved by up to 0.03 Å, which gained 0.07 eV, and the defect's structures were given the same moves beforehand. The valence-band top and the gap of 1.37 eV are DD-RSH-CAM's by our DFT code for the crystal's own cell, whose atoms were relaxed likewise, but on a k-mesh and with its symmetry kept. That widened the gap by 0.02 eV. DD-RSH-CAM's share of exact exchange falls from 100% at short range to 7% at long range, which is the inverse of the crystal's electronic permittivity, and is half way between at 0.4 Å.", "At each structure's end our DFT code searched for a lower electronic state, with the net spin free. The atoms were held in that search, so it can miss a state that is lower only once they have moved. For the states that count it found none more than 0.03 eV lower.", "With r²SCAN+rVV10, VASP also relaxed the states that are stable or nearly so in a larger supercell, of 120 atoms whose images lie 16.7 Å apart, and corrected them likewise. That changed their energies by −0.01 eV at +5, +0.20 eV at +4, −0.03 eV at +3, +0.06 eV at +2, +0.07 eV at +1, +0.11 eV at 0, +0.11 eV at −1, +0.23 eV at −2 and +0.06 eV at −3. In that cell they and the perfect crystal were last relaxed with four k-points in place of one, which by itself changed their energies by up to 0.02 eV, except that a state with a trapped or a widely spread carrier kept one, and takes that change from a state without it. DD-RSH-CAM wasn't run in that cell, and its energies at those charges are given the same changes. Any other charge takes the change of the nearest one that was repeated, or of that one's earlier structure where the larger cell chose another.", "As the Fermi level rises through the gap, the defect's charge goes from +5 to +3, then +1, then −1, then −3. (+5/+3) lies 0.33 eV above the valence-band top and 1.05 eV below the conduction-band bottom. It takes more than one electron at once (negative U), and there the charge +4 lies 0.11 eV higher. (+3/+1) lies 0.98 eV above the valence-band top and 0.40 eV below the conduction-band bottom. It takes more than one electron at once (negative U), and there the charge +2 lies 0.38 eV higher by a hydrogen-like estimate. (+1/−1) lies 1.03 eV above the valence-band top and 0.34 eV below the conduction-band bottom. It takes more than one electron at once (negative U), and there the charge 0 lies 0.32 eV higher. (−1/−3) lies 1.04 eV above the valence-band top and 0.33 eV below the conduction-band bottom. It takes more than one electron at once (negative U), and there the charge −2 lies 0.33 eV higher.", "Counting from the valence-band top, the study from r²SCAN+rVV10's energies, in HSE06's gap of 1.4 eV, has (+5/+3) at 0.32 eV; (+3/+1) at 0.94 eV; (+1/−1) at 1.00 eV; (−1/−3) at 1.04 eV. That puts (+5/+3) 1.09 eV, (+3/+1) 0.47 eV, (+1/−1) 0.41 eV and (−1/−3) 0.37 eV below HSE06's conduction-band bottom.", "At a charge of −3, it has 4 Sb at 2.26 to 2.37 Å, where Se had 3 Sb at 2.57 to 2.98 Å, and lies 0.4 Å off the site, and 2 Sb atoms have moved 0.9 Å towards the defect's site. At a charge of −1, it has 2 Se at 2.03 to 2.06 Å and 2 Sb at 2.34 Å, where Se had 3 Sb at 2.57 to 2.98 Å (of which 2 Sb are now 4.59 to 5.75 Å away), and lies 2.7 Å off the site, and one Sb atom has moved 2.3 Å towards the defect's site. At a charge of +1, it has 2 Se at 2.02 to 2.05 Å and 2 Sb at 2.28 to 2.34 Å, where Se had 3 Sb at 2.57 to 2.98 Å (of which 2 Sb are now 5.16 to 6.01 Å away), and lies 2.9 Å off the site, and 2 Sb atoms have moved 1.2 to 1.3 Å off their sites. At a charge of +3, it has 3 Se at 2.03 to 2.08 Å and 1 Sb at 2.30 Å, where Se had 3 Sb at 2.57 to 2.98 Å (of which 2 Sb are now 3.42 to 4.12 Å away), and lies 2.5 Å off the site, and one Se atom has moved 3.6 Å towards the defect's site. At a charge of +5, it has 3 Se at 1.91 to 1.99 Å, where Se had 3 Sb at 2.57 to 2.98 Å (of which 3 Sb are now 3.26 to 5.77 Å away), and lies 3.2 Å off the site, and one Sb atom has moved 1.0 Å away from the defect's site.", "The defect's own relaxation in DD-RSH-CAM gained 0.04 eV at +5, 0.04 eV at +4, 0.03 eV at +3, 0.04 eV at +2, 0.04 eV at +1, 0.03 eV at 0, 0.03 eV at −1, 0.05 eV at −2 and 0.02 eV at −3.", "The following capture's numbers are only for information, and aren't settled, since one of its two states isn't counted as stable. At a charge of −3 the defect can capture a hole from the valence-band top, which frees 0.71 eV. The atoms then rearrange, by 34.9 amu^½ Å in mass-weighted distance, and give 0.59 eV to phonons, so the emission peaks at 0.12 eV. Of that relaxation, 0.03 eV is the correction for the cell's size, mostly for the ions' polarisation beyond it. The motion and its forces are only those within the cell. An atom moves by 1.5 Å or more, even to the nearest copy of the final structure. Any error in DD-RSH-CAM's gap passes into these energies. So this capture's relaxation probably includes a step from one well to another, which one pair of parabolas doesn't describe, and no phonon energy, Huang–Rhys factor, barrier or width is given. This capture is at the level (−2/−3), 0.71 eV above the valence-band top and 0.66 eV below the conduction-band bottom. That isn't among the levels above, since the state at a charge of −2 misses being stable by 0.33 eV where it comes nearest. In that state, with one unpaired electron and 57% of the atoms' spin on one Sb, it has 2 Se at 2.04 Å and 2 Sb at 2.34 Å, where Se had 3 Sb at 2.57 to 2.98 Å (of which 2 Sb are now 4.34 to 5.52 Å away), and lies 2.7 Å off the site, and one Sb atom has moved 2.2 Å towards the defect's site.", "At a charge of +5 the correction for the cell's size is 0.2 eV. It takes the charge as a point, and hasn't been tested here at so high a charge, so what rests on that state is less sure than usual.", "At a charge of −1, +1, +3 and +5 it has moved so far that it is really an interstitial beside a vacancy."]}, "run_times": ["HSE06 single point, with a search for lower states, in our DFT code, 2 runs (60 atoms): 296 to 309 s each on 8 vCPUs (Intel Xeon).", "HSE06 relaxation, with a search for lower states, in our DFT code, 10 runs (60 atoms): 399 to 2,621 s each on 8 vCPUs (Intel Xeon).", "HSE06 band edges of the host in our DFT code (20 atoms): 21 s on 16 vCPUs (AMD EPYC).", "HSE06 relaxation of the host's own cell in our DFT code (20 atoms): 90 s on 8 vCPUs (AMD EPYC).", "HSE06 band edges of the host in our DFT code (20 atoms): 42 s on 8 vCPUs (Intel Xeon).", "DD-RSH-CAM single point, with a search for lower states, in our DFT code, 2 runs (60 atoms): 619 to 686 s each on 8 vCPUs (Intel Xeon).", "DD-RSH-CAM relaxation, with a search for lower states, in our DFT code, 10 runs (60 atoms): 327 to 1,395 s each on 8 vCPUs (AMD EPYC, Intel Xeon).", "DD-RSH-CAM band edges of the host in our DFT code (20 atoms): 33 s on 16 vCPUs (AMD EPYC).", "DD-RSH-CAM relaxation of the host's own cell in our DFT code (20 atoms): 147 s on 8 vCPUs (AMD EPYC).", "DD-RSH-CAM band edges of the host in our DFT code (20 atoms): 92 s on 8 vCPUs (AMD EPYC).", "HSE06 single point of a reference in our DFT code, 2 runs (3 to 12 atoms): 17 to 18 s each on 8 vCPUs (AMD EPYC).", "r²SCAN+rVV10 single point, with a search for lower states, in our DFT code, 6 runs (60 atoms): 86 to 202 s each on 8 vCPUs (Intel Xeon).", "r²SCAN+rVV10 single point of a reference in our DFT code, 2 runs (3 to 12 atoms): 3 s each on 8 vCPUs (AMD EPYC)."]}